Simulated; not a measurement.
{"reaction": "NbO(OtBu)3 → NbO(OH)(OtBu)2 + Me2C=CH2", "what": "Loss of an alkene from OtBu in tris(tert-butoxo)oxoniobium, in the gas", "ligands": {"OtBu": "tert-butoxo", "OH": "hydroxo"}, "about": "Each species is calculated as one uncharged molecule in vacuum, in its lowest form found, whatever its form in a real solid, liquid or vapour. Molecules are chosen to fill series, and some have never been made.", "series": ["Loss of an alkene from OtBu in MO(OtBu)3, in the gas"], "method": {"program": "The DFT code, in Gaussian basis sets, with all electrons and scalar relativity (X2C).", "structures": "Shapes, conformers and spins were searched with the learned potential OrbMol-v2. The lowest few of each spin were then relaxed in PBE0-D3(BJ), which also gave the harmonic vibrations. That used x2c-TZVPPall on C and H, and the energies' basis on other atoms.", "energies": "Single points on those structures, each with a search for lower electronic states, in x2c-TZVPPall (quadruple zeta from K on) with added diffuse functions, and with no counterpoise correction. Open shells are unrestricted, and so is a singlet where that lowers it. Each species has the spin that is lowest in ωB97M-V, which is the main method. ωB97M(2) is a double hybrid.", "CCSD(T)": "On restricted Hartree–Fock orbitals, in x2c-TZVPPall, plus MP2's change on going to x2c-QZVPPall with added diffuse functions. Hf to Hg instead have cc-pwCVTZ-PP and cc-pwCVQZ-PP, with core potentials. The valence is correlated, with any shells just under it, and the rest is frozen. It isn't extrapolated to a complete basis.", "thermal_terms": "An ideal gas at 1 bar, of rigid rotors with PBE0-D3(BJ)'s unscaled harmonic vibrations. The entropy of modes under about 100 cm⁻¹ is damped by Grimme's formula. Only one conformer counts, so entropies and free energies of floppy molecules are rough. All the methods share these terms, and the spin–orbit shift.", "charges_and_bond_orders": "Intrinsic charges and spin populations come from the DFT code's own form of intrinsic atomic orbitals, and bond orders are Wiberg–Mayer indices in similar orbitals.", "spin_orbit_coupling": "Its shift is that of self-consistent two-component PBE0, in a triple-zeta basis with spin–orbit core potentials on heavy atoms. A light degenerate radical has its first-order lowering instead, and a free F, Cl or Br atom has its hydride's shift plus that lowering (an atom's from the DFT code's built-in PBE atom)."}, "check_against_measurements": "This kind of step is unchecked, as the check had no such case. On 16 measured enthalpies of reductive elimination (of H2, CH4, SiH4 or a halogen, mostly from groups 13 and 14), ωB97M-V is off by a mean of 11 kJ/mol (3.7%), and passes the marks that were set beforehand.", "check_of_the_search": "Of 139 random reactions that were searched again, with 2.5 times the effort and other random starts, 0 of 263 species and 2 of 32 saddles came out over 4 kJ/mol lower. The largest fall in a barrier was 41 kJ/mol (13%). The reaction enthalpies moved by a mean of 0.1 kJ/mol (0.04%). That leaves out 1 whose repeat hadn't ended.", "products_less_reactants": {"enthalpy_at_298_K_kJ_per_mol": {"ωB97M-V": 75.6, "PBE0-D3(BJ)": 80.6, "r²SCAN-D4": 77.8, "ωB97M(2)": 80.7, "CCSD(T)": 78.7}, "agreement": "The 5 values agree on its sign. They span 5 kJ/mol, or 7% of ωB97M-V's.", "its_parts_kJ_per_mol": {"ωB97M-V electronic energy": 85.9, "spin–orbit shift": 0.0, "PBE0-D3(BJ) zero-point energy": -12.1, "heating to 298 K": 1.8}, "PBE0-D3(BJ)_entropy_at_298_K_J_per_mol_K": 196, "ωB97M-V_Gibbs_energy_at_1_bar_kJ_per_mol": {"298 K": 17, "500 K": -25, "700 K": -67}, "D3(BJ)_dispersion's_part_of_PBE0's_value_kJ_per_mol": 18.2}, "barrier": {"path": "One step, in the reactant's spin, in which a hydrogen moves from the alkyl group's second carbon to the ligand's donor atom, whose bond to that group breaks. No other mechanism was searched, and one may be faster.", "search": "It's the lowest found in 48 tries with the learned potential OrbMol-v2, refined in PBE0-D3(BJ). Only the potential's own saddle, which lies close by, was followed downhill to both sides.", "check_against_measurements": "This kind of step is unchecked, as the check had no such case. A check on 9 measured activation energies (of β-hydride elimination from alkyls of B, Al and Ga, and of the decay of SiH4, Si2H6 and GeH4) missed its marks, as only 5 gave a saddle in PBE0. With ωB97M-V added for such saddles, 9 of the same cases give one, and ωB97M-V is off by a mean of 10 kJ/mol (6.3%), and most on Si2H6, whose saddle lies under its products. Its changes between like molecules are 83% off, and too few are clear for a verdict.", "from_the_separate_reactants_to_the_saddle_without_tunnelling": {"enthalpy_at_298_K_kJ_per_mol": {"ωB97M-V": 218.8, "PBE0-D3(BJ)": 213.8, "r²SCAN-D4": 197.8, "ωB97M(2)": 222.0, "CCSD(T)": 228.6}, "agreement": "The 5 values agree on its sign. They span 31 kJ/mol, or 14% of ωB97M-V's.", "its_parts_kJ_per_mol": {"ωB97M-V electronic energy": 236.5, "spin–orbit shift": 0.0, "PBE0-D3(BJ) zero-point energy": -18.8, "heating to 298 K": 1.0}, "PBE0-D3(BJ)_entropy_at_298_K_J_per_mol_K": 27, "ωB97M-V_Gibbs_energy_at_1_bar_kJ_per_mol": {"298 K": 211, "500 K": 205, "700 K": 200}, "D3(BJ)_dispersion's_part_of_PBE0's_value_kJ_per_mol": -2.1}, "saddle_in_PBE0-D3(BJ)": {"imaginary_wavenumber_cm⁻¹": 968, "breaking": [{"bond": "C–H", "length_Å": 1.194, "order": 0.59}, {"bond": "O–C", "length_Å": 2.407, "order": 0.13}], "forming": [{"bond": "O–H", "length_Å": 1.562, "order": 0.17}], "moving_hydrogen's_intrinsic_charge_e": 0.32, "centre's_intrinsic_charge_e": 1.67, "atoms_Å": "Nb 0.000 0.000 0.000; O 0.862 -1.172 -0.953; C -2.646 -0.864 -2.308; C -2.785 -1.169 -0.822; C -4.183 -0.826 -0.331; C -2.462 -2.633 -0.551; O -1.876 -0.361 -0.102; H -2.837 0.195 -2.492; H -3.352 -1.451 -2.899; H -1.634 -1.100 -2.647; H -4.937 -1.420 -0.851; H -4.391 0.231 -0.504; H -4.262 -1.021 0.739; H -3.155 -3.292 -1.076; H -2.533 -2.838 0.520; H -1.448 -2.858 -0.887; C 0.534 1.892 -3.027; C 1.081 2.397 -1.698; C 2.563 2.070 -1.577; C 0.845 3.892 -1.552; O 0.387 1.758 -0.645; H 0.689 0.815 -3.112; H 1.032 2.380 -3.868; H -0.537 2.097 -3.094; H 2.941 2.401 -0.608; H 2.714 0.991 -1.663; H 3.140 2.564 -2.361; H 1.215 4.237 -0.584; H -0.222 4.111 -1.609; H 1.358 4.448 -2.340; C 1.112 -3.122 1.766; C 2.067 -2.082 2.181; C 2.019 -1.533 3.484; C 3.115 -1.702 1.226; O 0.606 -0.234 1.686; H 0.867 -3.026 0.708; H 1.622 -4.085 1.909; H 0.215 -3.121 2.381; H 1.307 -0.706 3.000; H 2.915 -1.037 3.844; H 1.440 -2.073 4.226; H 3.801 -2.557 1.157; H 3.676 -0.828 1.548; H 2.678 -1.559 0.232"}}, "rates": {"method": "Transition-state theory for this one path, with no tunnelling or recrossing. It's capped where the step or its reverse would outrun the collisions of hard spheres 5 Å across. It's the forward rate alone, in the high-pressure limit, so a small molecule at a reactor's pressure can be far slower, and a surface far faster. The rates aren't checked against measurements, and an error of 10 kJ/mol changes one 8-fold at 300 °C. The methods share their entropies, whose error can be tenfold too, and isn't in the spread.", "200 °C": {"log10_of_the_rate_per_s": {"ωB97M-V": -9.8, "PBE0-D3(BJ)": -9.2, "r²SCAN-D4": -7.4, "ωB97M(2)": -10.1, "CCSD(T)": -10.8}, "spread_across_methods_in_powers_of_ten": 3.4, "in_ωB97M-V": {"set_by": "the saddle", "ΔH_kJ_per_mol": 219, "log10_of_the_prefactor_of_exp(−ΔH/RT)_per_s": 14.4}}, "300 °C": {"log10_of_the_rate_per_s": {"ωB97M-V": -5.5, "PBE0-D3(BJ)": -5.0, "r²SCAN-D4": -3.5, "ωB97M(2)": -5.8, "CCSD(T)": -6.4}, "spread_across_methods_in_powers_of_ten": 2.8, "in_ωB97M-V": {"set_by": "the saddle", "ΔH_kJ_per_mol": 219, "log10_of_the_prefactor_of_exp(−ΔH/RT)_per_s": 14.5}}, "400 °C": {"log10_of_the_rate_per_s": {"ωB97M-V": -2.4, "PBE0-D3(BJ)": -2.0, "r²SCAN-D4": -0.8, "ωB97M(2)": -2.7, "CCSD(T)": -3.2}, "spread_across_methods_in_powers_of_ten": 2.4, "in_ωB97M-V": {"set_by": "the saddle", "ΔH_kJ_per_mol": 219, "log10_of_the_prefactor_of_exp(−ΔH/RT)_per_s": 14.6}}}, "species": [{"species": "NbO(OtBu)3", "name": "tris(tert-butoxo)oxoniobium", "formula": "C12H27NbO4", "spin": "singlet", "starts_relaxed": {"by the learned potential": 48, "by DFT, until clearly higher": 2}, "in_PBE0-D3(BJ)": {"bonds_to_the_centre": [{"ligand": "O", "count": 1, "distances_Å": {"Nb–O": 1.706}, "bond_order": 1.9, "relaxed_force_constant_N_per_m": 770, "ligand's_intrinsic_charge_e": -0.64}, {"ligand": "OtBu", "count": 3, "distances_Å": {"Nb–O": 1.888}, "bond_order": 0.93, "relaxed_force_constant_N_per_m": 375, "ligand's_intrinsic_charge_e": -0.35}], "angles_degrees": {"O–Nb–O": [109, 110]}, "centre's_charge_e": {"intrinsic": 1.71, "Bader": 2.72}, "dipole_moment_D": 0.47, "highest_filled_level_eV": -7.82, "orbital_gap_eV": 7.54, "zero_point_energy_kJ_per_mol": 998.4, "entropy_at_298_K_J_per_mol_K": 660, "strongest_harmonic_infrared_bands_[cm⁻¹,km/mol]": [[595, 211], [1009, 1249], [1207, 508], [1390, 138], [3137, 266]], "atoms_Å": "Nb 0.000 0.000 0.000; O 1.024 -0.776 -1.123; C -2.320 -1.037 -2.588; C -2.528 -1.438 -1.136; C -3.985 -1.291 -0.731; C -2.034 -2.856 -0.891; O -1.779 -0.551 -0.310; H -2.643 -0.007 -2.745; H -2.895 -1.684 -3.253; H -1.265 -1.119 -2.856; H -4.619 -1.948 -1.330; H -4.315 -0.261 -0.877; H -4.112 -1.548 0.321; H -2.603 -3.572 -1.487; H -2.146 -3.118 0.162; H -0.980 -2.942 -1.165; C 0.577 2.609 -2.454; C 0.870 2.834 -0.979; C 2.354 2.660 -0.691; C 0.385 4.202 -0.529; O 0.148 1.870 -0.222; H 0.904 1.611 -2.756; H 1.101 3.343 -3.069; H -0.494 2.699 -2.644; H 2.547 2.780 0.377; H 2.684 1.666 -0.998; H 2.944 3.400 -1.234; H 0.570 4.337 0.538; H -0.686 4.300 -0.708; H 0.903 4.994 -1.074; C 1.256 -1.137 3.901; C 1.510 -1.287 2.410; C 2.892 -0.775 2.037; C 1.333 -2.732 1.969; O 0.537 -0.489 1.743; H 0.248 -1.475 4.148; H 1.972 -1.728 4.475; H 1.351 -0.091 4.196; H 2.995 0.274 2.321; H 3.051 -0.865 0.961; H 3.668 -1.348 2.548; H 2.047 -3.382 2.477; H 1.493 -2.821 0.892; H 0.324 -3.077 2.203"}}, {"species": "NbO(OH)(OtBu)2", "name": "bis(tert-butoxo)(hydroxo)oxoniobium", "formula": "C8H19NbO4", "spin": "singlet", "starts_relaxed": {"by the learned potential": 40, "by DFT, until clearly higher": 2}, "in_PBE0-D3(BJ)": {"bonds_to_the_centre": [{"ligand": "O", "count": 1, "distances_Å": {"Nb–O": 1.702}, "bond_order": 1.93, "relaxed_force_constant_N_per_m": 786, "ligand's_intrinsic_charge_e": -0.63}, {"ligand": "OH", "count": 1, "distances_Å": {"Nb–O": 1.915}, "bond_order": 0.9, "relaxed_force_constant_N_per_m": 355, "ligand's_intrinsic_charge_e": -0.41}, {"ligand": "OtBu", "count": 2, "distances_Å": {"Nb–O": 1.882}, "bond_order": 0.94, "relaxed_force_constant_N_per_m": 385, "ligand's_intrinsic_charge_e": -0.34}], "angles_degrees": {"O–Nb–O": [109, 110]}, "centre's_charge_e": {"intrinsic": 1.73, "Bader": 2.72}, "dipole_moment_D": 1.04, "highest_filled_level_eV": -8.0, "orbital_gap_eV": 7.58, "zero_point_energy_kJ_per_mol": 703.0, "entropy_at_298_K_J_per_mol_K": 566, "strongest_harmonic_infrared_bands_[cm⁻¹,km/mol]": [[984, 183], [1009, 653], [1206, 249], [3138, 169], [3943, 178]], "atoms_Å": "Nb 0.000 0.000 0.000; O 0.339 0.753 -1.488; O 1.342 -1.311 0.385; H 2.099 -1.530 -0.156; C -3.844 -1.788 -0.240; C -2.811 -0.958 -0.982; C -3.350 0.429 -1.297; C -2.352 -1.660 -2.250; O -1.691 -0.819 -0.112; H -4.139 -1.288 0.684; H -4.734 -1.935 -0.855; H -3.432 -2.766 0.014; H -3.636 0.942 -0.378; H -2.590 1.023 -1.810; H -4.227 0.364 -1.944; H -3.188 -1.801 -2.937; H -1.588 -1.066 -2.755; H -1.935 -2.639 -2.009; C 1.375 3.219 1.012; C 0.040 2.723 1.541; C -1.113 3.364 0.785; C -0.083 2.969 3.036; O -0.027 1.312 1.349; H 1.469 4.297 1.154; H 2.196 2.729 1.539; H 1.464 3.004 -0.055; H -2.066 2.967 1.140; H -1.116 4.446 0.930; H -1.025 3.162 -0.284; H -1.032 2.578 3.407; H -0.038 4.037 3.254; H 0.728 2.471 3.568"}}, {"species": "Me2C=CH2", "name": "isobutene", "formula": "C4H8", "smiles": "C=C(C)C", "spin": "singlet"}], "run_times": ["search over shapes, conformers and spins, with the learned potential OrbMol-v2, 3 runs (12 to 44 atoms): 18 to 622 s each on 4 vCPUs (AMD EPYC, Intel Xeon).", "PBE0-D3(BJ) relaxations and vibrations, in the DFT code, 2 runs (32 to 44 atoms): 572 to 1,111 s each on 16 vCPUs (AMD EPYC).", "single points in four functionals, with PBE0's charges and bond orders, in the DFT code, 3 runs (32 to 44 atoms): 328 to 485 s each on 16 vCPUs (AMD EPYC).", "PBE0-D3(BJ) relaxations and vibrations, in the DFT code (12 atoms): 16 s on 4 vCPUs (AMD EPYC).", "single points in four functionals, with PBE0's charges and bond orders, in the DFT code (12 atoms): 53 s on 4 vCPUs (AMD EPYC).", "PBE0 single points without and with spin–orbit coupling, in the DFT code, 3 runs (32 to 44 atoms): 43 to 56 s each on 16 vCPUs (AMD EPYC).", "CCSD(T) in a triple-zeta basis, and MP2 in a quadruple-zeta one, in the DFT code, 3 runs (32 to 44 atoms): 62 to 229 s each on one H200.", "PBE0 single points without and with spin–orbit coupling, in the DFT code (12 atoms): 4 s on 4 vCPUs (AMD EPYC).", "CCSD(T) in a triple-zeta basis, and MP2 in a quadruple-zeta one, in the DFT code (12 atoms): 16 s on 8 vCPUs (AMD EPYC).", "search for the saddle point, with the learned potential OrbMol-v2 (44 atoms): 1,978 s on 4 vCPUs (AMD EPYC).", "PBE0-D3(BJ) saddle search and vibrations, in the DFT code (44 atoms): 629 s on 16 vCPUs (AMD EPYC)."]}